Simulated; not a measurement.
{"formula": "NaCeSn2Br8", "space_group": "P2/m", "property": "orbital make-up of the electronic states", "method": {"name": "r²SCAN+U (U = 1 eV on Ce), with Löwdin's projections of the states", "program": "dft", "known_error": "We haven't tested it with a U on an f shell, and without a U another choice of orbitals often changes a share by 10 to 60% of itself, and typically moves a centre by 0.1 eV, or by 0.3 for an early metal's d and 0.7 for a metal's p."}, "notes": ["The DFT code projects the states on free atoms' orbitals, made orthogonal by Löwdin's method, and our own script averages over energy, so counts and shares are approximate.", "A shell's centre is the mean energy of the middle 80% of its filled states, over all its element's atoms, and its marks are the means around their 10% and 90% points. Its count includes its share of the bonds, so a formally empty shell has one too.", "Energies are from the valence-band top, and states are counted down to −12 eV, or −17 for Ce 5d, Sn 5s, Sn 5p and Br 4p. A shell may have gaps between its marks, so its centre is a mean and needn't be a level. Weight in a distant band can pull a mark far out, and the centre too.", "The U lowers the filled states of the shell that it acts on and raises the empty ones, so these figures depend on its size.", "The shares of the highest filled and the lowest empty state are means over any states that are degenerate with them. Those within 0.3 eV can differ, since a flatter band nearby can outweigh that state.", "The rest of the states lies in shells that aren't named, such as most elements' outer s, or in no orbital, as between the atoms. Most metals' empty p shells aren't projected on, so their neighbours' counts and shares take in part of that weight.", "The d shell of Ce is wide enough to take in part of the neighbours' states, so its weight in the filled states can be too high.", "These states are calculated without spin–orbit coupling, which would split Br 4p, Ce 4f and Sn 5p.", "The remaining notes are on the crystal's structure and ground state.", "In our tests on UO₂, CeO₂ and CeF₃, the gap in r²SCAN+U was about 1 to 3 eV too narrow (against the measured gaps in Chen and Kaltsoyannis, J. Phys. Chem. C 126, 11426, 2022; Lukens et al., Chemical Science, 2023; and Itoh et al., Journal of Luminescence, 2009).", "r²SCAN+U can choose the wrong magnetic order, or give one to a crystal that really has none."], "caution": "The crystal's structure or ground state is in some doubt; see the notes after the results.", "structure": {"cell": {"a": 6.77, "b": 8.775, "c": 7.144, "beta": 91.1}, "sites": [["Na", "1a", 0, 0, 0], ["Ce", "1b", 0, 0.5, 0], ["Sn", "2l", 0.5, 0.2395, 0.5], ["Br", "2m", 0.2645, 0, 0.6528], ["Br", "2n", 0.2407, 0.5, 0.665], ["Br", "4o", 0.2423, 0.2511, 0.1541]], "relaxed_in": "r²SCAN+U (U = 1 eV on Ce)", "starting_structure": "a calculated one from the Alexandria database"}, "values": {"filled_shells": {"Ce 5d": {"electrons_per_atom": 1.6, "centre_eV": null, "lower_mark_eV": null, "upper_mark_eV": -1.6}, "Ce 4f": {"electrons_per_atom": 1.2, "centre_eV": -0.11, "lower_mark_eV": -1.6, "upper_mark_eV": 0.0}, "Sn 5s": {"electrons_per_atom": 2.0, "centre_eV": -5.08, "lower_mark_eV": -7.1, "upper_mark_eV": -0.5}, "Sn 5p": {"electrons_per_atom": 1.4, "centre_eV": null, "lower_mark_eV": null, "upper_mark_eV": -2.4}, "Br 4p": {"electrons_per_atom": 5.4, "centre_eV": -2.26, "lower_mark_eV": -3.5, "upper_mark_eV": -1.2}}, "shares_within_0.3_eV_of_the_valence_band_top_percent": {"Ce 4f": 75, "Br 4p": 17, "Sn 5s": 7}, "shares_within_0.3_eV_of_the_conduction_band_bottom_percent": {"Ce 4f": 95, "Br 4p": 3, "Sn 5p": 1, "the rest": 1}, "shares_of_the_highest_filled_state_percent": {"Ce 4f": 99, "Br 4p": 1}, "shares_of_the_lowest_empty_state_percent": {"Ce 4f": 94, "Sn 5p": 3, "Br 4p": 1, "the rest": 1}, "other_spins_edge_below_the_valence_band_top_eV": 0.16, "other_spins_edge_above_the_conduction_band_bottom_eV": 0.72, "top_and_bottom_have_opposite_spins": false}, "ground_state": {"method": "r²SCAN+U", "program": "dft", "energy_above_hull_meV_per_atom": 35, "magnetic_order": "ferromagnetic", "kind_of_order_is_decided_in_this_method": false}, "notes_on_the_results": {"notes": ["Part of Ce 5d lies far down, among the s bands, which pull its lower mark down to −13.9 eV, and can pull its centre too, which comes out at −3.80 eV, so neither is given as a value.", "Part of Sn 5p lies far down, among the s bands, which pull its lower mark down to −14.0 eV, and can pull its centre too, which comes out at −4.26 eV, so neither is given as a value.", "The remaining notes are on the crystal's structure and ground state.", "The magnetic order is undecided, since the lowest states are too close to rank with confidence.", "The electrons with a U may settle in several states, and this is the lowest that a search found in this cell."]}, "run_times": {"this_property": ["r²SCAN+U single point with density of states (12 atoms, 48 k-points, 448-point k-mesh for the density of states, spin-polarised): 83 s on 16 vCPUs (Intel Xeon)."]}}